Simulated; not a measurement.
{"molecule": "NiBr2", "what": "How nickel dibromide ionises, takes up an electron and breaks into ions, in the gas", "formula": "Br2Ni", "about": "Each species is calculated as one molecule in vacuum, in its lowest form found. Molecules are chosen to fill series, and some have never been made.", "series": ["The ions of MBr2, in the gas", "The ions of NiBrX, in the gas", "The ions of NiX2, in the gas", "The ions of NiH₂₋ₙBrₙ, in the gas", "The ions of NiCl₂₋ₙBrₙ, in the gas", "The ions of NiBr₂₋ₙ(NH2)ₙ, in the gas", "Ions by the loss of Br from MBr2, in the gas", "Ions by the loss of Br from NiBrX, in the gas", "Ions by the loss of X from NiBrX, in the gas", "Ions by the loss of X from NiX2, in the gas"], "method": {"program": "PySCF 2.15.1, with density fitting. Our own code converges most of its orbitals, by direct minimisation, moves the atoms, and does some of its sums in a faster order.", "structures": "Relaxed in ωB97X-D3(BJ) and def2-TZVP (def2-SVP on C and H past 12 atoms), with core potentials beyond Kr, and with diffuse s and p functions for an anion. Differences of its forces gave the harmonic vibrations. Hirshfeld's charges and spins rest on spherical, spin-restricted Hartree–Fock atoms in their ground configurations, with fractional fillings.", "search": "A neutral's shapes, conformers and spins were searched with the learned potential OrbMol-v2, and then with DFT. Each ion was relaxed in its likely spins, first in def2-SVP, from the neutral's structure, from forms that the potential proposed and, with up to 8 atoms, from stretched and bent ones. It's the lowest form that any start reached, even if its bonds changed. Other isomers weren't searched for, and may lie lower.", "energies": "Differences of single points on those structures, with all electrons and scalar relativity (X2C), in x2c-TZVPPall with diffuse s, p and d functions (on H, x2c-TZVPall with a diffuse s). Each electronic state is the lowest found in ωB97X-D3(BJ), and the other methods start from it. Open shells are unrestricted, and so is a singlet where that was found to lower it. The main method is ωB97M-V, whose VV10 term is added after convergence, and B2GP-PLYP is a double hybrid. Each species has the spin that is lowest in ωB97M-V, unless all three other functionals put another lower. PBE0, and r²SCAN more so, tend to spread a hole or an extra electron too widely, which makes such ions too stable. An anion counts only if it holds its electron, in ωB97M-V and at its own structure, since the energy of one that doesn't depends on the basis.", "CCSD(T)": "On BHandHLYP's determinant of the same state, in x2c-QZVPPall with diffuse s to f functions (on H, x2c-TZVPPall with diffuse s and p). The empty orbitals are cut to the natural ones with fillings over about 10⁻⁴, and MP2 adds the rest. The valence is correlated, with the outer core of groups 1 to 12 and the filled d shell of groups 13 and 14. It isn't extrapolated to a complete basis.", "shared_terms": "Every method's value includes the same spin–orbit shift, from two-component X2C with Boettger's screening, in a split-valence basis, with 30% exact and 70% non-collinear Slater exchange, whose spin part is scaled where a transition metal's spin would otherwise change. In tests that scaling itself lowered a state by up to 0.14 eV (2% of an ionisation energy), and which states had it isn't recorded. The shift can also miss much of a degenerate level's lowering, which matters most in small radicals of heavy metals. Adiabatic values and thresholds are for 0 K, with the same unscaled zero-point energies. Vertical ones have none. An affinity is positive where the anion lies below the neutral.", "neutrals_whose_search_was_refined_in_PBE0-D3(BJ)_in_dft": ["NiBr2", "NiBr"]}, "checks_against_measurements": ["On 24 measured vertical ionisation energies of transition metals' compounds (d⁰ and d¹⁰ halides and oxides, metallocenes and two carbonyls), ωB97M-V is off by a mean of 0.22 eV (2.3%), which passes the limit of 5% that was set beforehand, as do its trends. It had no case like this one, so this counts as unchecked.", "On 23 measured adiabatic ionisation energies of transition metals' compounds (small oxides, carbonyls, Cp compounds and three monofluorides), ωB97M-V is off by a mean of 0.22 eV (2.9%), which passes the limit of 5% that was set beforehand, as do its trends. It had no case like this one, so this counts as unchecked.", "On 36 measured adiabatic electron affinities of transition metals' compounds (mostly oxides and carbonyls, with only two halides), ωB97M-V is off by a mean of 0.20 eV (9.8%), which passes the limit of 12% that was set beforehand, as do its trends. It had no case like this one, so this counts as unchecked.", "On 14 measured vertical detachment energies (two thirds of them of metal halides' closed-shell anions), ωB97M-V is off by a mean of 0.13 eV (2.7%), but that is too few to judge. It gave no value for 1 more. Its mean signed error is -2.0%, and its largest is 0.22 eV. Its differences between related molecules are 17% off, and 5 of the 5 that are clearly not zero have the right sign. The other methods' mean errors are PBE0-D3(BJ) 11.1% on 14, r²SCAN-D4 15.0% on 14, B2GP-PLYP-D3(BJ) 5.4% on 14, CCSD(T) 1.2% on 14.", "On 16 measured thresholds of dissociative ionisation (of halomethanes, three hydrides and three carbonyls), ωB97M-V is off by a mean of 0.25 eV (2.1%), which passes the limit of 3% that was set beforehand, as do its trends. It had no case like this one, so this counts as unchecked.", "Vertical affinities and the other thresholds have no check of their own."], "check_of_the_search": "120 of these molecules, of up to 25 atoms, were drawn at random and calculated again from other starts, with twice the search. Of 63 main-group ones, 59 kept their ionisation energies and adiabatic affinity within 0.05 eV (about 0.5% of an ionisation energy), and in 1 a value changed by over 0.2 eV or only one search found the ion. Of 57 with a transition metal, 54 kept their ionisation energies and adiabatic affinity within 0.05 eV (about 0.5% of an ionisation energy), and in none a value changed by over 0.2 eV or only one search found the ion.", "check_in_a_second_code": "Psi4 1.11 repeated ωB97M-V's single points for 56 small molecules drawn at random, from its own first guess and with no search for the electronic state. Of 99 adiabatic ionisation energies and affinities, 88 agree within 0.02 eV (about 0.2% of an ionisation energy, or 1% of an affinity), and 9 differ by over 0.1 eV. In 8 of those Psi4's total energies are the higher, as they would be if it stopped in a higher state. The median difference is 0.3 meV. ", "doubts": ["Some of these results are doubtful; see the notes after them."], "ionisation": {"vertical_ionisation_energy": {"eV": {"ωB97M-V": 10.72, "PBE0-D3(BJ)": 10.36, "r²SCAN-D4": 10.13, "B2GP-PLYP-D3(BJ)": 10.65, "CCSD(T)": 10.73}, "agreement": "They agree on its sign, and span 0.60 eV (6% of ωB97M-V's).", "of_which_eV": {"spin–orbit": -0.05}}, "adiabatic_ionisation_energy": {"the_ion_is": "rearranged", "eV": {"ωB97M-V": 10.57, "PBE0-D3(BJ)": 10.46, "r²SCAN-D4": 10.58, "B2GP-PLYP-D3(BJ)": 10.65, "CCSD(T)": 10.74}, "agreement": "They agree on its sign, and span 0.28 eV (3% of ωB97M-V's).", "of_which_eV": {"zero-point": 0.0, "spin–orbit": -0.01}}, "the_ion's_relaxation_from_the_neutral's_structure_in_ωB97M-V_eV": -0.18, "the_orbital_that_is_emptied_in_ωB97M-V": {"percent_on": {"Ni 3d": 72, "Br 4p": 25}, "rms_radius_Å": 1.4, "without_that_electron_it_is_a": "quartet"}, "notes": ["NiBr2⁺ has 1 new Br–Br contact at a bonding distance (2.74 Å).", "A spectrum is unlikely to show the adiabatic value, since that form is so unlike the neutral, and a barrier may lie between them."]}, "attachment": {"vertical_electron_affinity": {"eV": {"ωB97M-V": 3.08, "PBE0-D3(BJ)": 2.9, "r²SCAN-D4": 2.68, "B2GP-PLYP-D3(BJ)": 3.56, "CCSD(T)": 3.14}, "agreement": "They agree on its sign, and span 0.88 eV (29% of ωB97M-V's).", "of_which_eV": {"spin–orbit": 0.02}}, "adiabatic_electron_affinity": {"eV": {"ωB97M-V": 3.14, "PBE0-D3(BJ)": 2.94, "r²SCAN-D4": 2.69, "B2GP-PLYP-D3(BJ)": 3.59, "CCSD(T)": 3.17}, "agreement": "They agree on its sign, and span 0.90 eV (29% of ωB97M-V's).", "of_which_eV": {"zero-point": 0.01, "spin–orbit": 0.02}}, "anion's_vertical_detachment_energy": {"eV": {"ωB97M-V": 3.25, "PBE0-D3(BJ)": 3.06, "r²SCAN-D4": 2.83, "B2GP-PLYP-D3(BJ)": 3.68, "CCSD(T)": 3.3}, "agreement": "They agree on its sign, and span 0.85 eV (26% of ωB97M-V's).", "of_which_eV": {"spin–orbit": 0.02}}, "the_ion's_relaxation_from_the_neutral's_structure_in_ωB97M-V_eV": -0.05, "the_extra_electron's_orbital_in_the_relaxed_anion_in_ωB97M-V": {"percent_on": {"Ni 3d": 88, "Br 4p": 12}, "rms_radius_Å": 1.2, "without_that_electron_it_is_a": "triplet"}}, "breaking": {"a_threshold_is": "The least energy that an electron has to bring, for two parts at rest in their lowest forms. An ion can appear later than that, since no barrier or rate of breaking is calculated, and attachment happens only at the molecule's resonances, which aren't calculated either. A negative threshold means that the step gives out energy. To break a bond into neutrals or an ion pair, an electron usually has to excite the molecule first, which can take several eV more than the energy given. Only the breaks that are listed were calculated, and another, such as one within a ligand or the loss of H2 or HX, may need less.", "breaks": [{"parts": [{"species": "NiBr", "name": "nickel monobromide", "spins": {"NiBr": "doublet", "NiBr⁺": "triplet", "NiBr⁻": "triplet"}, "in_ωB97M-V_eV": {"adiabatic ionisation energy": 9.01, "adiabatic electron affinity": 1.35}}, {"species": "Br", "name": "bromine atom", "spins": {"Br": "doublet", "Br⁺": "triplet", "Br⁻": "singlet"}, "in_ωB97M-V_eV": {"adiabatic ionisation energy": 11.71, "adiabatic electron affinity": 3.23}}], "thresholds": [{"bond dissociation energy at 0 K": "NiBr2 → NiBr + Br", "eV": {"ωB97M-V": 3.01, "PBE0-D3(BJ)": 3.28, "r²SCAN-D4": 3.71, "B2GP-PLYP-D3(BJ)": 2.63, "CCSD(T)": 3.19}, "agreement": "They agree on its sign, and span 1.08 eV (36% of ωB97M-V's).", "of_which_eV": {"zero-point": -0.03, "spin–orbit": -0.18}}, {"dissociative ionisation": "e⁻ + NiBr2 → NiBr⁺ + Br + 2 e⁻", "eV": {"ωB97M-V": 12.02, "PBE0-D3(BJ)": 12.11, "r²SCAN-D4": 12.26, "B2GP-PLYP-D3(BJ)": 12.19, "CCSD(T)": 12.26}, "agreement": "They agree on its sign, and span 0.24 eV (2% of ωB97M-V's).", "of_which_eV": {"zero-point": -0.03, "spin–orbit": -0.2}, "dissociation_energy_of_NiBr2⁺_into_these_in_ωB97M-V_eV": 1.46}, {"dissociative ionisation": "e⁻ + NiBr2 → NiBr + Br⁺ + 2 e⁻", "eV": {"ωB97M-V": 14.72, "PBE0-D3(BJ)": 15.03, "r²SCAN-D4": 15.53, "B2GP-PLYP-D3(BJ)": 14.3, "CCSD(T)": 14.86}, "agreement": "They agree on its sign, and span 1.23 eV (8% of ωB97M-V's).", "of_which_eV": {"zero-point": -0.03, "spin–orbit": -0.23}, "dissociation_energy_of_NiBr2⁺_into_these_in_ωB97M-V_eV": 4.16}, {"dissociative attachment": "e⁻ + NiBr2 → NiBr⁻ + Br", "eV": {"ωB97M-V": 1.66, "PBE0-D3(BJ)": 1.84, "r²SCAN-D4": 2.06, "B2GP-PLYP-D3(BJ)": 2.01, "CCSD(T)": 1.85}, "agreement": "They agree on its sign, and span 0.40 eV (24% of ωB97M-V's).", "of_which_eV": {"zero-point": -0.04, "spin–orbit": -0.15}, "dissociation_energy_of_NiBr2⁻_into_these_in_ωB97M-V_eV": 4.8}, {"dissociative attachment": "e⁻ + NiBr2 → NiBr + Br⁻", "eV": {"ωB97M-V": -0.22, "PBE0-D3(BJ)": 0.02, "r²SCAN-D4": 0.39, "B2GP-PLYP-D3(BJ)": -0.6, "CCSD(T)": -0.07}, "agreement": "They disagree on its sign, and span 0.99 eV (450% of ωB97M-V's).", "of_which_eV": {"zero-point": -0.03, "spin–orbit": -0.02}, "dissociation_energy_of_NiBr2⁻_into_these_in_ωB97M-V_eV": 2.92}, {"ion pair": "e⁻ + NiBr2 → NiBr⁺ + Br⁻ + e⁻", "eV": {"ωB97M-V": 8.79, "PBE0-D3(BJ)": 8.85, "r²SCAN-D4": 8.94, "B2GP-PLYP-D3(BJ)": 8.96, "CCSD(T)": 9.0}, "agreement": "They agree on its sign, and span 0.21 eV (2% of ωB97M-V's).", "of_which_eV": {"zero-point": -0.03, "spin–orbit": -0.04}}]}], "notes": ["In ωB97M-V the lowest dissociative ionisation here is e⁻ + NiBr2 → NiBr⁺ + Br + 2 e⁻, at 12.02 eV. It's the lowest in the other methods too.", "In ωB97M-V the lowest dissociative attachment here is e⁻ + NiBr2 → NiBr + Br⁻, at -0.22 eV. It's the lowest in the other methods too."]}, "structures": [{"species": "NiBr2", "spin": "triplet", "⟨S²⟩_in_ωB97M-V": 2.01, "spins_relaxed": ["singlet", "triplet"], "in_ωB97X-D3(BJ)": {"parts": [{"part": "Ni", "count": 1, "Hirshfeld_charge_e": 0.35, "Hirshfeld_spin": 1.63}, {"part": "Br", "count": 2, "distances_Å": {"Ni–Br": 2.201}, "Hirshfeld_charge_e": -0.17, "Hirshfeld_spin": 0.19}], "angles_degrees": {"Br–Ni–Br": [180]}, "zero_point_energy_eV": 0.047, "harmonic_wavenumbers_cm⁻¹": "60 61 223 421", "atoms_Å": "Ni 0.000 0.000 0.000; Br -1.187 -1.810 -0.398; Br 1.187 1.810 0.398"}}, {"species": "NiBr2⁺", "spin": "doublet", "⟨S²⟩_in_ωB97M-V": 1.41, "spins_relaxed": ["doublet", "quartet"], "electronic_energies_of_other_low_spins_over_this_one_eV": {"quartet": {"ωB97M-V": 0.12, "PBE0-D3(BJ)": 0.0, "r²SCAN-D4": -0.31, "B2GP-PLYP-D3(BJ)": 0.13}}, "starts_relaxed": {"by the learned potential": 48, "by DFT": 14}, "in_ωB97X-D3(BJ)": {"parts": [{"part": "Ni", "count": 1, "Hirshfeld_charge_e": 0.67, "Hirshfeld_spin": 1.52}, {"part": "Br", "count": 2, "distances_Å": {"Ni–Br": 2.268}, "Hirshfeld_charge_e": 0.16, "Hirshfeld_spin": -0.26}], "angles_degrees": {"Br–Ni–Br": [74]}, "zero_point_energy_eV": 0.043, "harmonic_wavenumbers_cm⁻¹": "111 258 319", "atoms_Å": "Ni 0.000 0.000 0.000; Br -1.691 -0.903 1.212; Br -0.289 1.381 1.776"}}, {"species": "NiBr2⁻", "spin": "doublet", "⟨S²⟩_in_ωB97M-V": 0.76, "starts_relaxed": {"by the learned potential": 20, "by DFT": 6}, "in_ωB97X-D3(BJ)": {"parts": [{"part": "Ni", "count": 1, "Hirshfeld_charge_e": -0.09, "Hirshfeld_spin": 0.96}, {"part": "Br", "count": 2, "distances_Å": {"Ni–Br": 2.292}, "Hirshfeld_charge_e": -0.46, "Hirshfeld_spin": 0.02}], "angles_degrees": {"Br–Ni–Br": [180]}, "zero_point_energy_eV": 0.041, "harmonic_wavenumbers_cm⁻¹": "72 87 177 327", "atoms_Å": "Ni 0.000 0.000 0.000; Br -1.267 -1.862 -0.430; Br 1.265 1.859 0.446"}}], "notes_on_the_results": {"doubts": ["The methods disagree on the spin of NiBr2⁺: the quartet is lower in r²SCAN-D4, by up to 0.31 eV. The relaxed NiBr2⁺ is taken as the doublet in every method.", "In ωB97M-V, NiBr2⁺ is a mixture of spins (⟨S²⟩ is 1.41, against 0.75 for a pure doublet), and no energy is corrected for that.", "In r²SCAN-D4, NiBr2⁺ slid away from the electronic state that it started in.", "The methods disagree on the spin of NiBr⁺: the singlet is lower in B2GP-PLYP-D3(BJ), by up to 0.05 eV. The relaxed NiBr⁺ is taken as the triplet in every method.", "The methods disagree on the spin of NiBr⁻: the singlet is lower in B2GP-PLYP-D3(BJ), by up to 0.55 eV. The relaxed NiBr⁻ is taken as the triplet in every method.", "In B2GP-PLYP-D3(BJ), NiBr⁻ slid away from the electronic state that it started in.", "The lowest state of NiBr2⁻ at the neutral's structure differs from the neutral's by more than one electron's orbital, so a spectrum's first strong band may be another's.", "The lowest state of NiBr2 at the anion's structure differs from the anion's by more than one electron's orbital, so a spectrum's first strong band may be another's.", "In r²SCAN-D4 the adiabatic ionisation energy is above the vertical one, by up to 0.42 eV in electronic energy, which a method's own lowest structures and states couldn't give. These are single points on ωB97X-D3(BJ)'s, so at least one of the two values is poor there."]}, "run_times": ["ωB97X-D3(BJ) relaxations of a neutral species, with its vibrations, and its single points in four functionals and with spin–orbit coupling, and its ions at that structure, its Hartree–Fock orbitals and its dipole in small fields, in PySCF, 3 runs (1 to 3 atoms): 18 to 712 s each on 4 vCPUs (AMD EPYC).", "CCSD(T) in a quadruple-zeta basis, in PySCF, 9 runs (2 to 3 atoms): 107 to 611 s each on 8 vCPUs (AMD EPYC, Intel Xeon).", "search over the ions' shapes, conformers and spins, with the learned potential OrbMol-v2 (3 atoms): 20 s on 4 vCPUs (AMD EPYC).", "ωB97X-D3(BJ) relaxations of a cation, with its vibrations, and its single points in four functionals and with spin–orbit coupling, in PySCF, 3 runs (1 to 3 atoms): 17 to 1,037 s each on 4 vCPUs (AMD EPYC).", "ωB97X-D3(BJ) relaxations of an anion, with its vibrations, and its single points in four functionals and with spin–orbit coupling, in PySCF, 3 runs (1 to 3 atoms): 22 to 1,196 s each on 4 vCPUs (AMD EPYC, Intel Xeon).", "CCSD(T) in a quadruple-zeta basis, in PySCF, 3 runs (1 atoms): 13 to 16 s each on 4 vCPUs (AMD EPYC)."]}